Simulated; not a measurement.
{"formula": "Rb4PtO2", "space_group": "R-3m", "property": "spin–orbit splittings at the band edges", "method": {"name": "r²SCAN with spin–orbit coupling", "program": "dft", "known_error": "In our tests on 11 semiconductors with no atom heavier than tellurium, r²SCAN's split-off energies were typically 5% under the measured ones (in Carrier and Wei, arXiv:cond-mat/0403409), while its gaps are usually too narrow, and its spin splittings have had only one test against measurement (Sakano et al., arXiv:1205.3005)."}, "notes": ["The bands, and so the gap, were made self-consistent with spin–orbit coupling, with no atom moved.", "The crystal has an inversion, which with time reversal keeps every level twofold, so no band's spins are split.", "Coordinates of k are in the reciprocal axes of the conventional cell.", "The remaining notes are on the crystal's structure and ground state.", "In our tests on compounds of Rh, Ir, Pd, Pt or Au with oxygen or a halogen, the gap in r²SCAN+rVV10 was typically 30 to 50% narrower than HSE06's, which may itself be too wide.", "With spin–orbit coupling a gap in r²SCAN+rVV10 is usually too narrow, so it needn't be nearer the real one than the gap without."], "structure": {"cell": {"a": 5.111, "c": 22.211}, "sites": [["Rb", "6c", 0, 0, 0.2128], ["Rb", "6c", 0, 0, 0.3914], ["Pt", "3a", 0, 0, 0], ["O", "6c", 0, 0, 0.0933]], "relaxed_in": "r²SCAN+rVV10", "starting_structure": "a calculated one from the Alexandria database"}, "values": {"r²SCAN_gap_without_the_coupling_eV": 1.32, "r²SCAN_gap_with_the_coupling_eV": 1.17, "valence_top_at": "zone-boundary point k = (0.5, 0, 0.5)", "conduction_bottom_at": "Γ", "valence_spin_splitting_meV": 0, "valence_spin_splitting_coefficient_α_eV_Å": 0, "conduction_spin_splitting_meV": 0, "conduction_spin_splitting_coefficient_α_eV_Å": 0}, "ground_state": {"method": "r²SCAN+rVV10", "program": "dft", "energy_above_hull_meV_per_atom": 47, "magnetic_order": "none"}, "notes_on_the_results": {"notes": ["Without the coupling, neither edge is a threefold level that lies clear of the other bands, so no split-off energy is given."]}, "run_times": {"this_property": ["r²SCAN single point, 2 runs (7 atoms): 4 s (64 k-points) and 7 s (256 k-points) on 4 vCPUs (Intel Xeon).", "r²SCAN single point with band energies, 2 runs (7 atoms, 64 k-points): 8 s (bands at 50 k-points) and 8 s (bands at 19 k-points) on 4 vCPUs (Intel Xeon).", "r²SCAN+SOC single point with band energies (7 atoms, 64 k-points, with a search for the band edges over many further k-points): 10 s on 16 vCPUs (Intel Xeon).", "Together these used 4.5 vCPU-minutes."]}}